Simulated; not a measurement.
{"formula": "ScNi2Al", "space_group": "P6_3/mmc", "property": "relaxed structure and formation energy", "method": {"name": "r²SCAN", "program": "dft", "known_error": "On alloys and other crystals with few anions or none in our tests, it missed measured formation enthalpies by 0.05 eV per atom and volumes by 1.5% on average. Its competing phases and elements may have used any of our builds. Put on one zero, their energies agreed within 0.13 meV per atom in nine of ten, but about one magnetic run in fifty ended in another state."}, "notes": ["A learned potential took the relaxation's first steps, and DFT finished it. No distortion of lower symmetry was looked for, except any that an order of spins or orbitals brings, so the crystal may be unstable against one.", "The hull is built from a list of measured and predicted phases of these elements, in the same method. Most of those were relaxed by a learned potential and then loosely by DFT, which in a few left the potential's cell as it was.", "In our tests the cohesive energies of 22 transition metals missed by 0.4 eV per atom on average, and a compound carries its elements' errors in proportion.", "The states at the Fermi level are averaged over about 0.1 eV.", "The formation energy is relative to hcp Sc (ferromagnetic in r²SCAN, unlike the real metal; the moments lower that metal by about 40 meV per Sc atom), ferromagnetic fcc Ni and fcc Al."], "structure": {"cell": {"a": 4.248, "c": 7.253}, "sites": [["Sc", "2a", 0, 0, 0], ["Ni", "4f", "1/3", "2/3", 0.5924], ["Al", "2c", "1/3", "2/3", 0.25]], "relaxed_in": "r²SCAN", "before_relaxation": {"source": "a calculated one from the Open Quantum Materials Database", "space_group": "P6_3/mmc", "cell": {"a": 4.27, "c": 7.306}, "sites": [["Sc", "2a", 0, 0, 0], ["Ni", "4f", "1/3", "2/3", 0.592], ["Al", "2c", "1/3", "2/3", 0.25]]}}, "values": {"formation_energy_eV_per_atom": -0.542, "energy_above_hull_meV_per_atom": 80, "cohesive_energy_eV_per_atom": 4.77, "band_gap_eV": 0.0, "states_at_fermi_level_per_eV_per_atom": 0.77, "unenhanced_sommerfeld_coefficient_mJ_per_K2_per_mol_of_atoms": 1.83, "density_g_per_cm3": 5.55, "volume_Å3_per_atom": 14.17, "magnetic_order": "none", "dimensions_of_bonding": 3, "is_polar": false, "nearest_neighbours_Å": {"Ni–Ni": 2.29, "Ni–Al": 2.48, "Sc–Ni": 2.54}, "neighbours": {"Sc": "6 Ni at 2.54 Å, 6 Al at 3.05 Å and 2 Sc at 3.63 Å", "Ni": "4 Ni (1 at 2.29 and 3 at 2.79 Å), 4 Al (1 at 2.48 and 3 at 2.71 Å) and 3 Sc at 2.54 Å", "Al": "8 Ni (2 at 2.48 and 6 at 2.71 Å) and 6 Sc at 3.05 Å"}, "lowest_mixture_of_other_formulas": [{"formula": "Sc2Ni3Al", "space_group": "P6_3/mmc", "share_of_atoms": 0.75, "formation_energy_eV_per_atom": -0.597, "structure_is_from": "OQMD"}, {"formula": "NiAl", "space_group": "Pm-3m", "share_of_atoms": 0.25, "formation_energy_eV_per_atom": -0.676, "structure_is_from": "the Materials Project"}], "energy_above_that_mixture_meV_per_atom": 75}, "notes_on_the_results": {"notes": ["The crystal lies 80 meV per atom above another structure of this formula, one from the Materials Project in space group Fm-3m. That structure has a formation energy of −0.622 eV per atom and 13.5 Å³ per atom, and is listed with 4 atoms in its primitive cell. On its own mesh of k-points, that structure's gap is zero in r²SCAN. The Materials Project or the COD lists a sample in that space group.", "No lower state came from starting with parallel or opposed spins."]}, "run_times": {"relaxation_and_ground_state": ["The learned potential PET-OMat, first guess at the structure, which DFT may not use (8 atoms): 10 s on 4 vCPUs (AMD EPYC).", "r²SCAN single point, 10 runs (8 atoms): from 9 s (405 k-points, light settings) to 23 s (405 k-points, spin-polarised, light settings) on 4 vCPUs (Intel Xeon), summing to 2.9 min.", "r²SCAN single point, 2 runs (16 atoms, 250 k-points, spin-polarised, light settings): 17 to 29 s each on 16 vCPUs (Intel Xeon).", "r²SCAN relaxation (8 atoms, 405 k-points, 5 steps): 19 s on 4 vCPUs (Intel Xeon).", "r²SCAN single point with band energies (8 atoms, 486 k-points, bands at 168 k-points): 17 s on 4 vCPUs (Intel Xeon).", "Together these used 27 vCPU-minutes."]}}